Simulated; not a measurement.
{"formula": "Ti4Zn2In3", "space_group": "C2/m", "property": "magnetic ground state among collinear orders", "method": {"name": "r²SCAN", "program": "dft", "known_error": "On metals with no moment on V to Ni or in an f shell in our tests, it told rightly whether a magnet has a net moment or is an antiferromagnet in 4 of 7, gave moments to 7 of 18 that have no magnetic order, and made weak magnets' moments several times too large. Its competing phases and elements may have used any of our builds. Put on one zero, their energies agreed within 0.13 meV per atom in nine of ten, but about one magnetic run in fifty ended in another state."}, "notes": ["The moments are spins alone, and a site's is that within a sphere whose radius is about 0.4 of its atom's shortest bond.", "A label such as Ti1 counts that element's sites, in the structure's order.", "r²SCAN can give a metal moments that are too large, or that the real one lacks, and can choose the wrong order."], "caution": "Some of these results are doubtful; see the notes after them.", "structure": {"cell": {"a": 9.555, "b": 4.02, "c": 8.894, "beta": 107.54}, "sites": [["Ti", "4i", 0.0195, 0, 0.6799], ["Ti", "4i", 0.3241, 0, 0.1123], ["Zn", "4i", 0.3486, 0, 0.7882], ["In", "2a", 0, 0, 0], ["In", "4i", 0.3269, 0, 0.441]], "relaxed_in": "r²SCAN", "starting_structure": "a calculated one from the Alexandria database"}, "values": {"magnetic_order": "antiferromagnetic", "kind_of_order_is_decided_in_this_method": true, "net_moment_μB_per_formula_unit": 0.0, "site_moments_μB": {"Ti1": [0.78, -0.78], "Ti2": [1.01, -1.01]}, "list_of_orders": [{"order": "the ground state's order (spins opposed in none of the Ti1–Ti2 pairs at 2.84 Å, none of the Ti2–Ti2 pairs at 2.91 Å, none of the Ti1–Ti1 pairs at 3.15 Å, none of the Ti1–Ti2 pairs at 4.12 Å and all at 4.15 Å)", "energy_meV_per_magnetic_atom": -14.6}, {"order": "spins opposed in none of the Ti1–Ti2 pairs at 2.84 Å, none of the Ti2–Ti2 pairs at 2.91 Å, all of the Ti1–Ti1 pairs at 3.15 Å, none of the Ti1–Ti2 pairs at 4.12 Å and all at 4.15 Å", "energy_meV_per_magnetic_atom": -12.0}, {"order": "spins opposed in none of the Ti1–Ti2 pairs at 2.84 Å, all of the Ti2–Ti2 pairs at 2.91 Å, all of the Ti1–Ti1 pairs at 3.15 Å, all of the Ti1–Ti2 pairs at 4.12 Å and none at 4.15 Å", "energy_meV_per_magnetic_atom": -1.8}, {"order": "parallel spins", "energy_meV_per_magnetic_atom": 0}, {"order": "spins opposed in all of the Ti1–Ti2 pairs at 2.84 Å, none of the Ti2–Ti2 pairs at 2.91 Å, all of the Ti1–Ti1 pairs at 3.15 Å, all of the Ti1–Ti2 pairs at 4.12 Å and all at 4.15 Å (0.2 to 0.7 μB on Ti)", "energy_meV_per_magnetic_atom": 49}]}, "ground_state": {"method": "r²SCAN", "program": "dft", "energy_above_hull_meV_per_atom": 118}, "notes_on_the_results": {"notes": ["By their coarse meshes of k-points, the list's energies can be several meV off.", "Spins are parallel out to 4.06 Å, and opposed in all of the Ti1–Ti2 pairs at 4.23 Å and in all of the Ti2–Ti2 pairs at 4.40 Å.", "This is the lowest state found from 27 collinear starts. The list's distances and energies, per Ti, are from rougher runs with fewer k-points, on the structure relaxed from parallel spins. With the two compared states relaxed and with the full k-points, this state lies 17.7 meV per Ti below parallel spins. The list leaves out further states, from 0.0 up."]}}